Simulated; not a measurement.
{"formula": "P3N5", "space_group": "C2/c", "property": "point defect", "of": {"defect": "interstitial Li"}, "method": {"name": "HSE06 supercell at one k-point, with the atoms held where r²SCAN left them after a search in PBEsol, and corrected for its size", "program": "VASP 6.6.1, with our DFT code for the band gap and the permittivities, and pydefect 0.10.1 for the correction", "known_error": "This sort of defect wasn't checked systematically, but donors' levels deeper than 0.1 eV were 0.3 eV from measured ones on average, and anion vacancies' 0.5 eV."}, "notes": ["Charges from +1 to −1 were calculated, in a supercell of 80 atoms whose images lie 9.7 Å apart. There, at one mean-value k-point, away from Γ, VASP relaxed nine defect structures with PBEsol, and then, with r²SCAN, the best at each charge that the defect held. A relaxation stops, often at its first step in the second functional, once it is predicted to gain under 4 meV more in the first or 8 meV in the second, and that gain is counted. One that runs out of steps may have up to 50 meV left. The size correction (after Kumagai and Oba) uses a static permittivity of 7.7 to 8.7 by axis.", "Only its likeliest places were calculated, so a lower one may have been missed. Only the nearest neighbours are listed, so longer bonds may be left out.", "The remaining notes are on the crystal's structure and ground state.", "A measured crystal that otherwise matches it is reported with a distortion to a lower symmetry, which the calculated one lacks.", "The gap in r²SCAN is typically 20 to 30% too narrow, by our tests."], "caution": "Some of these results are doubtful; see the notes after them.", "structure": {"cell": {"a": 8.132, "b": 5.862, "c": 9.183, "beta": 115.73}, "sites": [["P", "4e", 0, 0.4825, 0.25], ["P", "8f", 0.134, 0.2041, 0.0551], ["N", "4a", 0, 0, 0], ["N", "8f", 0.1315, 0.3612, 0.1914], ["N", "8f", 0.1448, 0.3554, 0.9001]], "relaxed_in": "r²SCAN", "starting_structure": "a measured one from the Crystallography Open Database"}, "values": {"host_band_gap_eV": 5.06, "stable_charges": [1], "further_charges_may_be_stable": true, "transition_levels": []}, "ground_state": {"method": "r²SCAN", "program": "our DFT code", "energy_above_hull_meV_per_atom": 0, "magnetic_order": "none"}, "notes_on_the_results": {"notes": ["VASP then ran HSE06 on three of the defect's structures and on the perfect cell, with the atoms held. Those are the states that were stable in r²SCAN or might become so, and the hybrid hasn't tested any other charge. The valence-band top is the perfect cell's highest level, moved by r²SCAN's step from its k-point to the true top, and the gap of 5.1 eV is HSE06's by our DFT code.", "The study in r²SCAN has these doubts. A charge more negative than 0 would be unusual for this defect, and isn't counted. Whether a charge more negative than +1 is stable isn't known, since that turns on an energy that this method can't give. The hybrid ran only on its structures, so a level beside a charge of −1 isn't settled here either.", "As the Fermi level rises through the gap, the defect's charge seems to go from +1 to −1. (+1/−1) isn't settled, and came out 3.01 eV above the valence-band top and 2.05 eV below the conduction-band bottom. It takes more than one electron at once (negative U), and there the charge 0 lies 0.98 eV higher.", "Counting from the valence-band top, the study from r²SCAN's energies, in the same gap, has (+1/−1) at 2.94 eV. Not all of that study's levels are settled.", "At a charge of +1, it has 5 N at 2.14 to 2.36 Å and 1 P at 2.55 Å. At a charge of −1, it has 3 N at 1.96 to 2.01 Å, and one P atom has moved 1.0 Å off its site.", "At a charge of −1 the defect has more electrons than its kind usually holds. The extra electrons may be trapped on the host's atoms beside it, and no run shows whether they would be lower if trapped far away.", "HSE06 often makes so wide a gap too narrow, by a few tenths of an eV or, in the widest, by over 2 eV, so levels may lie further from one edge or both than is given, and one just inside the true gap may be missed.", "The remaining notes are on the crystal's structure and ground state.", "The crystal's relaxation began in space group Cc with 16 atoms in the primitive cell, and ended within 0.03 Å of the higher symmetry of space group C2/c."]}, "run_times": {"this_property": ["Our DFT code, r²SCAN single point (16 atoms, 50 k-points): 17 s on 4 vCPUs (Intel Xeon).", "Our DFT code, r²SCAN single point (16 atoms, 192 k-points): 9 s on 16 vCPUs (AMD EPYC).", "Our DFT code, HSE06 single point with band energies (16 atoms, 30 k-points, bands at 2 k-points): 54 s on 16 vCPUs (AMD EPYC).", "Our DFT code, r²SCAN single point with band energies (16 atoms, 120 k-points, bands at 4 k-points): 15 s on 4 vCPUs (AMD EPYC).", "Our DFT code, r²SCAN DFPT Γ-point phonons, permittivity and Born charges with their ground state (16 atoms, 50 k-points, further k-points of its own for the field's response): 37 s on 16 vCPUs (AMD EPYC).", "pydefect, finite-size charge corrections, 11 runs: 2 to 3 s each on 4 vCPUs (AMD EPYC), summing to 29 s.", "Its runs, timed or not, include those on the perfect crystal, and the semilocal search for the defect's structures."]}}